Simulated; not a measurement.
{"series": "Capture at the levels of Tc_Ge in rutile GeO₂", "what_changes": "the charge", "about": "These values are gathered from the members' own records, and the series may have further members that aren't given here. A pair of members is compared in the methods that have both. The methods disagree on it if two put it in opposite orders, each by more than any stated margin, and it's otherwise too close to tell if one is within that margin. Signs are counted likewise. A percentage is null where the mean size is within the margin. Agreement between methods doesn't show that they're right.", "quantities": [{"quantity": "the level above the valence band, in eV", "methods_and_checks": ["DFT, in supercells of 120 to 224 sites, with the screened hybrid HSE06, r²SCAN with 1/ε∞ of exact exchange (DD-r²SCAN), the middle-range hybrid HISS and plain r²SCAN. Each has its own band edges and its own curves, along the line between the two charges' minima. A small v is a vacancy. HSE06's levels passed their lab check, missing 55 measured ones, mostly in Si, Ge and GaN, by 0.13 eV on average (10% of the gap), while HISS's and r²SCAN's failed it. HSE06's differences within a host missed by 0.14 eV, nearly their own mean size, its only three in oxides were about 0.4 eV too shallow, and no gate oxide or silicon nitride was checked."], "members": [{"member": "(+2/+1)", "HSE06": 0.57, "DD-r²SCAN": 0.87, "HISS": 0.73, "r²SCAN": 0.05}, {"member": "(+1/0)", "HSE06": 1.29, "DD-r²SCAN": 1.58, "HISS": 1.51, "r²SCAN": 0.74}, {"member": "(0/-1)", "note": "It's outside the gap in r²SCAN.", "HSE06": 3.53, "DD-r²SCAN": 4.21, "HISS": 4.09, "r²SCAN": 2.8}], "agreement": {"margin": 0.03, "all methods": {"on_each_member's_sign": {"agree": 3, "disagree": 0}, "on_each_pair's_order": {"agree": 3, "disagree": 0}}, "DD-r²SCAN against HSE06": {"on_each_member's_sign": {"agree": 3, "disagree": 0}, "on_each_pair's_order": {"agree": 3, "disagree": 0}, "mean_difference": 0.423, "mean_absolute_difference_as_percent_of_the_mean_size": 23.6, "mean_absolute_difference_in_changes_between_members_as_percent_of_their_mean_size": 13.2}, "HISS against HSE06": {"on_each_member's_sign": {"agree": 3, "disagree": 0}, "on_each_pair's_order": {"agree": 3, "disagree": 0}, "mean_difference": 0.313, "mean_absolute_difference_as_percent_of_the_mean_size": 17.4, "mean_absolute_difference_in_changes_between_members_as_percent_of_their_mean_size": 13.5}, "r²SCAN against HSE06": {"on_each_member's_sign": {"agree": 3, "disagree": 0}, "on_each_pair's_order": {"agree": 3, "disagree": 0}, "mean_difference": -0.6, "mean_absolute_difference_as_percent_of_the_mean_size": 33.4, "mean_absolute_difference_in_changes_between_members_as_percent_of_their_mean_size": 7.1}}}, {"quantity": "the mean of the two charges' relaxation energies, in eV", "methods_and_checks": ["DFT, in supercells of 120 to 224 sites, with the screened hybrid HSE06, r²SCAN with 1/ε∞ of exact exchange (DD-r²SCAN), the middle-range hybrid HISS and plain r²SCAN. Each has its own band edges and its own curves, along the line between the two charges' minima. A small v is a vacancy. These missed their lab check: 20 in HSE06, mostly in GaN, were too large by 0.17 eV on average (53% of their mean), as an offset and not a factor, though changes within a host were good to 28%."], "members": [{"member": "(+2/+1)", "HSE06": 0.78, "DD-r²SCAN": 0.84, "HISS": 0.89, "r²SCAN": 0.67}, {"member": "(+1/0)", "HSE06": 0.87, "DD-r²SCAN": 0.92, "HISS": 0.98, "r²SCAN": 0.76}, {"member": "(0/-1)", "HSE06": 0.68, "DD-r²SCAN": 0.73, "HISS": 0.76, "r²SCAN": 0.6}], "agreement": {"margin": 0.03, "all methods": {"on_each_member's_sign": {"agree": 3, "disagree": 0}, "on_each_pair's_order": {"agree": 3, "disagree": 0}}, "DD-r²SCAN against HSE06": {"on_each_member's_sign": {"agree": 3, "disagree": 0}, "on_each_pair's_order": {"agree": 3, "disagree": 0}, "mean_difference": 0.0533, "mean_absolute_difference_as_percent_of_the_mean_size": 6.9, "mean_absolute_difference_in_changes_between_members_as_percent_of_their_mean_size": 5.3}, "HISS against HSE06": {"on_each_member's_sign": {"agree": 3, "disagree": 0}, "on_each_pair's_order": {"agree": 3, "disagree": 0}, "mean_absolute_difference_as_percent_of_the_mean_size": 12.9, "mean_absolute_difference_in_changes_between_members_as_percent_of_their_mean_size": 15.8}, "r²SCAN against HSE06": {"on_each_member's_sign": {"agree": 3, "disagree": 0}, "on_each_pair's_order": {"agree": 3, "disagree": 0}, "mean_absolute_difference_as_percent_of_the_mean_size": 12.9, "mean_absolute_difference_in_changes_between_members_as_percent_of_their_mean_size": 15.8}}}, {"quantity": "the classical barrier to capturing an electron, in eV, where the level is in the gap and the curves give one under 2.5", "methods_and_checks": ["DFT, in supercells of 120 to 224 sites, with the screened hybrid HSE06, r²SCAN with 1/ε∞ of exact exchange (DD-r²SCAN), the middle-range hybrid HISS and plain r²SCAN. Each has its own band edges and its own curves, along the line between the two charges' minima. A small v is a vacancy. These missed their lab check: half of 16 in HSE06 were 0.12 to 2.3 eV where the measured activation energy is under 0.09, so a high one doesn't show that the real capture is slow."], "members": [{"member": "(+2/+1)", "note": "HSE06's rests on an extended curve."}, {"member": "(+1/0)"}, {"member": "(0/-1)", "HSE06": 0.07, "DD-r²SCAN": 0.0, "HISS": 0.01}]}, {"quantity": "the classical barrier to capturing a hole, in eV, where the level is in the gap and the curves give one under 2.5", "methods_and_checks": ["DFT, in supercells of 120 to 224 sites, with the screened hybrid HSE06, r²SCAN with 1/ε∞ of exact exchange (DD-r²SCAN), the middle-range hybrid HISS and plain r²SCAN. Each has its own band edges and its own curves, along the line between the two charges' minima. A small v is a vacancy. These missed their lab check: half of 16 in HSE06 were 0.12 to 2.3 eV where the measured activation energy is under 0.09, so a high one doesn't show that the real capture is slow."], "members": [{"member": "(+2/+1)", "HSE06": 0.01, "DD-r²SCAN": 0.0, "HISS": 0.01}, {"member": "(+1/0)", "note": "HISS's rests on an extended curve.", "HSE06": 0.07, "r²SCAN": 0.0}, {"member": "(0/-1)", "note": "HSE06's is over 2.5."}]}]}